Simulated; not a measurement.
{"formula": "Pt2CuZn6", "space_group": "C2/m", "property": "electric field gradients and quadrupole couplings", "method": {"name": "r²SCAN", "program": "dft", "known_error": "These runs use's own PAW data, which differ from the ground state's."}, "notes": ["The gradients are for atoms at rest. Vzz is the tensor's principal value of largest size. A coupling is the size of eQVzz/h, for the isotope's tabulated quadrupole moment Q (Stone, IAEA, INDC(NDS)-0833, 2021). A site's number counts its element's sites in the structure's order.", "Spin–orbit coupling is left out, which can move the gradients at and beside Pt. In our tests it moved some heavy elements' by next to nothing, and Bi's in Bi₂Se₃ by over half.", "We haven't compared a gradient at Pt with measurement, so the known error doesn't cover it."], "caution": "Some of these results are doubtful; see the notes after them.", "values": {"sites": {"Pt": {"Vzz_1e21_V_per_m2": -3.4, "asymmetry": 0.74, "Vzz_axis": "along a"}, "Cu": {"Vzz_1e21_V_per_m2": 2.99, "asymmetry": 0.07, "isotope": "63Cu", "quadrupole_coupling_size_MHz": 15.9, "highest_NQR_line_MHz": 7.97}, "Zn1": {"Vzz_1e21_V_per_m2": -3.55, "asymmetry": 0.92, "isotope": "67Zn", "quadrupole_coupling_size_MHz": 10.5, "highest_NQR_line_MHz": 2.81}, "Zn2": {"Vzz_1e21_V_per_m2": 3.59, "asymmetry": 0.78, "isotope": "67Zn", "quadrupole_coupling_size_MHz": 10.6, "highest_NQR_line_MHz": 2.91}, "Zn3": {"Vzz_1e21_V_per_m2": -3.13, "asymmetry": 0.13, "isotope": "67Zn", "quadrupole_coupling_size_MHz": 9.22, "highest_NQR_line_MHz": 2.76}}}, "structure": {"cell": {"a": 8.587, "b": 3.764, "c": 8.073, "beta": 108.84}, "sites": [["Pt", "4i", 0.3309, 0, 0.7757], ["Cu", "2a", 0, 0, 0], ["Zn", "4i", -0.0004, 0, 0.6738], ["Zn", "4i", 0.3338, 0, 0.4417], ["Zn", "4i", 0.335, 0, 0.1062]], "relaxed_in": "r²SCAN", "starting_structure": "a calculated one from the Alexandria database"}, "ground_state": {"method": "r²SCAN", "program": "dft", "energy_above_hull_meV_per_atom": 27, "magnetic_order": "none"}, "notes_on_the_results": {"notes": ["At Pt, a coarser mesh of k-points changes the gradient by 13%.", "By Löwdin's projections in the DFT code, Pt's d orbitals hold 9.37 electrons, and dxy + dx²−y² − (dxz + dyz)/2 − dz² is +0.01, with z along the axis of Vzz. These counts move charge from anions to cations, so they compare only between sites with like neighbours, and to about 0.03 electron. A positive imbalance makes Vzz more positive, but uneven p orbitals, which aren't counted, often outweigh it.", "The gradient at Pt is what is left of large parts that cancel.", "At Cu, Zn1, Zn2 and Zn3, a coarser mesh of k-points may change the gradient by up to a quarter, or by 0.04 × 10²¹ V/m² where it is small.", "Where the asymmetry is near 1, Vzz's sign and axis say little."]}, "run_times": {"this_property": ["r²SCAN single point with electric field gradients (9 atoms, 3,456 k-points): 45 s on 16 vCPUs (Intel Xeon).", "r²SCAN single point with electric field gradients on a coarser k-mesh as a check (9 atoms, 1,701 k-points): 94 s on 4 vCPUs (Intel Xeon).", "r²SCAN single point (9 atoms, 735 k-points): 19 s on 16 vCPUs (AMD EPYC).", "Together these used 23 vCPU-minutes."]}}